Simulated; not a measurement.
{"formula": "Ni2Cu8Au", "space_group": "C2/m", "property": "vacancy", "of": {"defect": "Ni vacancy", "charge": 0}, "method": {"name": "r²SCAN supercell, relaxed in a fixed cell", "program": "dft", "known_error": "In 25 pure metals the vacancy's energy was 0.3 eV from the measured one on average and up to 1.1 eV off; no alloy or metallic compound was checked, and of magnetic compounds only two oxides, whose O vacancies were 0.3 and 0.9 eV too high."}, "notes": ["It is in a supercell of 99 atoms that repeats every 10.8 Å.", "The values leave out spin–orbit coupling."], "caution": "Some of these results are doubtful; see the notes after them.", "values": {"formation_energy_with_its_atom_put_in_its_element_eV": 1.11, "the_same_with_no_atom_moved_eV": 1.15, "element_as": "ferromagnetic fcc Ni (space group Fm-3m)", "change_of_net_moment_muB": 0.0}, "structure": {"cell": {"a": 13.078, "b": 3.604, "c": 5.709, "beta": 105.06}, "sites": [["Ni", "4i", 0.2712, 0, 0.3659], ["Cu", "4i", 0.0957, 0, 0.4654], ["Cu", "4i", 0.1864, 0, 0.9101], ["Cu", "4i", 0.3572, 0, 0.8042], ["Cu", "4i", 0.4498, 0, 0.2826], ["Au", "2a", 0, 0, 0]], "relaxed_in": "r²SCAN", "starting_structure": "a calculated one from the Alexandria database"}, "ground_state": {"method": "r²SCAN", "program": "dft", "energy_above_hull_meV_per_atom": 32, "magnetic_order": "none"}, "notes_on_the_results": {"notes": ["Relaxing moves the nearest atoms: 10 Cu by 0.03 Å inwards on average; 2 Ni by 0.03 Å outwards.", "A learned potential (PET-OMat) gave DFT its first guess, and found no other low minimum by pushing the atoms around this vacancy.", "The crystal lies above a mixture that has elemental Ni, so Ni's chemical potential in it may be above the element's, which would raise the energy by as much."]}, "run_times": {"this_property": ["The learned potential PET-OMat, relaxations of a supercell with a vacancy (98 atoms, 1 defect position): 30 s on 16 vCPUs (AMD EPYC).", "r²SCAN relaxation in a fixed cell, 2 runs (16 k-points, 4 steps): 85 s (99 atoms) and 2.1 min (98 atoms) on 16 vCPUs.", "r²SCAN single point, 5 runs: from 87 s (98 atoms, 16 k-points) to 5.2 min (98 atoms, 16 k-points, spin-polarised) on 16 vCPUs, summing to 19 min.", "r²SCAN single point (11 atoms, 144 k-points): 19 s on 4 vCPUs (Intel Xeon).", "Together these used 6.0 vCPU-hours.", "Its runs, timed or not, include those on the perfect crystal, but not any shared ones behind its element's energy."]}}